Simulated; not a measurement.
{"formula": "Sb5Se", "space_group": "Imm2", "property": "Bader charges", "method": {"name": "r²SCAN+rVV10, with Bader's analysis of the density", "program": "our DFT code", "known_error": "In our tests on over 100 crystals, our DFT code's and VASP's mean charges of an element differed by 0.01 e in the median, and by about 0.3 e at most, in perchlorates, where our DFT code's match a calculation with all the electrons."}, "notes": ["Sites are numbered by element in the order of the structure's list, and are given only where an element's atoms differ by 0.05 e or more.", "A Bader charge is not an oxidation state: in a salt it's usually smaller, and in an alloy it also counts how the atoms share the space.", "Our own script averages the atoms' charges, and gives any maximum of the density on a bond between two like atoms of a non-metal or metalloid to those atoms.", "Electrons between the atoms, as in an electride, count as an atom's unless the density has a maximum there.", "The values leave out spin–orbit coupling."], "values": {"mean_charges_e": {"Sb": 0.12, "Se": -0.6}, "charges_of_unlike_sites_e": {"Sb1": 0.3, "Sb2": 0.19, "Sb3": -0.04}, "mean_basin_volumes_Å3": {"Sb": 29.0, "Se": 28.9}}, "structure": {"cell": {"a": 4.281, "b": 13.289, "c": 6.116}, "sites": [["Sb", "2a", 0, 0, 0], ["Sb", "4d", 0, 0.3287, 0.018], ["Sb", "4d", 0, 0.3294, 0.5431], ["Se", "2a", 0, 0, 0.5748]], "relaxed_in": "r²SCAN+rVV10", "starting_structure": "a calculated one from the Alexandria database"}, "ground_state": {"method": "r²SCAN+rVV10", "program": "our DFT code", "energy_above_hull_meV_per_atom": 96, "magnetic_order": "none"}, "notes_on_the_results": {"notes": ["The remaining notes are on the crystal's structure and ground state.", "The crystal's relaxation began in space group Cm with 6 atoms in the primitive cell, and ended within 0.03 Å of the higher symmetry of space group Imm2."]}, "run_times": {"this_property": ["Our DFT code, r²SCAN+rVV10 single point with Bader charges (6 atoms, 512 k-points): 18 s on 16 vCPUs (AMD EPYC)."]}}